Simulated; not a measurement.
{"formula": "Co3Ni7", "space_group": "Amm2", "property": "magnetic ground state among collinear orders", "method": {"name": "r²SCAN", "program": "dft", "known_error": "On metals of V to Ni other than oxides and halides in our tests, it told rightly whether a magnet has a net moment or is an antiferromagnet in 82 of 96, made strong magnets' net moments 14% too large on average, and gave moments to 13 of 22 that have no magnetic order. Its competing phases and elements may have used one too. Put on one zero, their energies agreed within 0.13 meV per atom in nine of ten, but about one magnetic run in fifty ended in another state."}, "notes": ["The moments are spins alone, and a site's is that within a sphere whose radius is about 0.4 of its atom's shortest bond.", "A label such as Co1 counts that element's sites, in the structure's order.", "Moments that are too large can reverse the polarisation's sign, as they do in iron.", "r²SCAN puts the magnetic metals Cr, Fe and Co too low in energy beside many of their compounds, so one that has been made can seem unstable, most of all where that element is among its competing phases.", "In our tests r²SCAN made most magnetic metals' net moments too large, a few by over half. A weak moment can be several times too large, and even a large one may not be real."], "caution": "Some of these results are doubtful; see the notes after them.", "structure": {"cell": {"a": 3.519, "b": 3.522, "c": 17.101}, "sites": [["Co", "2a", 0, 0, 0], ["Co", "2a", 0, 0, 0.4012], ["Co", "2b", 0.5, 0, 0.0978], ["Ni", "2a", 0, 0, 0.1988], ["Ni", "2a", 0, 0, 0.5999], ["Ni", "2a", 0, 0, 0.7998], ["Ni", "2b", 0.5, 0, 0.3012], ["Ni", "2b", 0.5, 0, 0.4995], ["Ni", "2b", 0.5, 0, 0.6989], ["Ni", "2b", 0.5, 0, 0.8996]], "relaxed_in": "r²SCAN", "starting_structure": "a calculated one from the Alexandria database"}, "values": {"magnetic_order": "ferromagnetic", "kind_of_order_is_decided_in_this_method": true, "net_moment_μB_per_formula_unit": 10.84, "magnetisation_T": 1.19, "site_moments_μB": {"Co1": 2.01, "Co2": 2.04, "Co3": 2.04, "Ni1": 0.8, "Ni2": 0.78, "Ni3": 0.81, "Ni4": 0.81, "Ni5": 0.79, "Ni6": 0.82, "Ni7": 0.78}, "spin_polarisation_at_fermi_level_percent": -69, "list_of_orders": [{"order": "parallel spins", "energy_meV_per_magnetic_atom": 0}, {"order": "spins opposed in none of the Co1–Co3 pairs at 2.43 Å, none of the Co3–Ni5 pairs at 2.43 Å, none of the Co2–Ni5 pairs at 2.43 Å and all of the Ni1–Ni3 pairs at 2.46 Å", "energy_meV_per_magnetic_atom": 30}, {"order": "spins opposed in all of the Co1–Co3 pairs at 2.43 Å, all of the Co3–Ni5 pairs at 2.43 Å, none of the Co2–Ni5 pairs at 2.43 Å and none of the Ni1–Ni3 pairs at 2.46 Å", "energy_meV_per_magnetic_atom": 88}]}, "ground_state": {"method": "r²SCAN", "program": "dft", "energy_above_hull_meV_per_atom": 11}, "notes_on_the_results": {"notes": ["By their coarse meshes of k-points, the list's energies can be several meV off.", "The polarisation is averaged over about 0.1 eV, and is negative since it favours the minority spin.", "This is the lowest state found from 62 collinear starts. The list's distances and energies, per Co or Ni atom, are from rougher runs with fewer k-points, on the structure relaxed from parallel spins. With the two compared states relaxed and with the full k-points, the best other state lies 29 meV per Co or Ni atom higher. The list leaves out further states, from +88 up."]}}